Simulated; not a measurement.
{"formula": "MgGa14Sn", "space_group": "Amm2", "property": "orbital make-up of the electronic states", "method": {"name": "r²SCAN, with Löwdin's projections of the states", "program": "our DFT code", "known_error": "In our tests on 61 crystals, our DFT code and VASP agreed within 0.05 eV on a centre and 1 point on a share nine times in ten, but another choice of orbitals often changes a share by 10 to 60% of itself, and typically moves a centre by 0.1 eV, or by 0.3 for an early metal's d and 0.7 for a metal's p."}, "notes": ["Our DFT code projects the states on free atoms' orbitals, made orthogonal by Löwdin's method, and our own script averages over energy, so counts and shares are approximate.", "A shell's centre is the mean energy of the middle 80% of its filled states, over all its element's atoms, and its marks are the means around their 10% and 90% points. Its count includes its share of the bonds, so a formally empty shell has one too.", "Energies are from the Fermi level, and states are counted down to −17 eV. A shell may have gaps between its marks, so its centre is a mean and needn't be a level. Weight in a distant band can pull a mark far out, and the centre too.", "Densities of states are of both spins, and are converged to about 5%, except beside narrow peaks and in dips. Those at the Fermi level are averaged over about 0.1 eV, so beside a steep edge they take in its tail.", "The rest of the states lies in shells that aren't named, such as most elements' outer s, or in no orbital, as between the atoms. Most metals' empty p shells aren't projected on, so their neighbours' counts and shares take in part of that weight.", "These states are calculated without spin–orbit coupling, which would split Sn 5p.", "The remaining notes are on the crystal's structure and ground state.", "r²SCAN puts grey tin, the reference for Sn, about 0.1 eV per atom too far below white tin, the metal (against the real difference in Mehl et al., arXiv:2010.07168). So a metal's formation energy can be about 0.1 eV too high for each Sn atom, as our fit to measured intermetallics also finds, with a wide scatter. That changes its energy above the hull only where elemental Sn is a competing phase."], "caution": "The crystal's structure or ground state is in some doubt; see the notes after the results.", "structure": {"cell": {"a": 7.796, "b": 8.183, "c": 9.671}, "sites": [["Mg", "2a", 0, 0, 0], ["Ga", "2b", 0.5, 0, -0.049], ["Ga", "2b", 0.5, 0, 0.5819], ["Ga", "4c", 0.3089, 0, 0.1869], ["Ga", "4c", 0.2488, 0, 0.7657], ["Ga", "4d", 0, 0.2191, 0.729], ["Ga", "4e", 0.5, 0.1955, 0.3498], ["Ga", "8f", 0.2418, 0.2777, 0.0295], ["Sn", "2a", 0, 0, 0.3881]], "relaxed_in": "r²SCAN", "starting_structure": "a calculated one from the Alexandria database"}, "values": {"filled_shells": {"Ga 4s": {"electrons_per_atom": 1.2, "centre_eV": -5.69, "lower_mark_eV": -10.0, "upper_mark_eV": -1.4}, "Ga 4p": {"electrons_per_atom": 1.9, "centre_eV": -4.0, "lower_mark_eV": -9.0, "upper_mark_eV": -0.7}, "Sn 5s": {"electrons_per_atom": 1.3, "centre_eV": -6.94, "lower_mark_eV": -10.3, "upper_mark_eV": -2.2}, "Sn 5p": {"electrons_per_atom": 2.5, "centre_eV": -3.25, "lower_mark_eV": -7.9, "upper_mark_eV": -0.7}}, "states_at_the_fermi_level_per_eV_per_atom": 0.38, "mean_states_per_eV_per_atom_in_ranges_from_the_fermi_level": {"−1.5 to 0 eV": 0.38, "−0.3 to 0 eV": 0.36, "0 to 0.3 eV": 0.35, "0 to 1.5 eV": 0.38}, "shares_at_the_fermi_level_percent": {"Ga 4p": 67, "Ga 4s": 23, "Sn 5p": 5, "Sn 5s": 1, "the rest": 4}, "states_at_the_fermi_level_per_eV_per_atom_of_its_element": {"Ga 4s": 0.098, "Ga 4p": 0.29, "Sn 5s": 0.077, "Sn 5p": 0.29}}, "ground_state": {"method": "r²SCAN", "program": "our DFT code", "energy_above_hull_meV_per_atom": 131, "magnetic_order": "none"}, "notes_on_the_results": {"notes": ["Within 1.5 eV of the Fermi level the density of states, per eV and atom and averaged over about 0.1 eV, is highest (0.43) at +0.40 eV. Within 1.5 eV of the Fermi level it is lowest (0.33) at the upper end of that range.", "The remaining notes are on the crystal's structure and ground state.", "The crystal's relaxation moved far from the starting structure.", "Started from a learned potential's guess instead, DFT relaxes the crystal into another form, with space group Amm2 and 19.26 Å³ per atom, which is 6 meV per atom lower, and which the energy above the hull doesn't count."]}, "run_times": {"this_property": ["Our DFT code, r²SCAN single point with density of states (16 atoms, 180 k-points, 1,089-point k-mesh for the density of states): 79 s on 16 vCPUs (AMD EPYC)."]}}